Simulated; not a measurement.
{"formula": "AlPO4", "space_group": "P2_1", "property": "band gap", "method": {"name": "HSE06, without phonons or spin–orbit coupling, but for the values that name the coupling", "program": "dft"}, "notes": ["Coordinates of k are in the reciprocal axes of the conventional cell.", "The remaining notes are on the crystal's structure and ground state.", "A real form can lie above another if it is made at high pressure or temperature. DFT can also misrank two forms, as r²SCAN puts rutile above anatase, and hcp Co above bcc."], "caution": "The crystal's structure or ground state is in some doubt; see the notes after the results.", "structure": {"cell": {"a": 4.982, "b": 8.299, "c": 5.09, "beta": 119.03}, "sites": [["Al", "2a", 0.0743, 0, 0.3319], ["P", "2a", 0.2536, 0.6258, 0.3234], ["O", "2a", 0.0687, 0.5162, 0.418], ["O", "2a", 0.1501, 0.7994, 0.308], ["O", "2a", 0.203, 0.5718, 1.0158], ["O", "2a", 0.4049, 0.1149, 0.4502]], "relaxed_in": "r²SCAN", "starting_structure": "a calculated one from the Materials Project"}, "values": {"band_gap_eV": 7.44, "gap_type": "direct", "valence_top_at": "Γ", "conduction_bottom_at": "Γ", "least_direct_gap_eV": 7.44, "band_gap_with_spin_orbit_eV": 7.44}, "measured": ["Measured on AlPO4 (phase not stated): optical gap 8.1 eV."], "ground_state": {"method": "r²SCAN", "program": "dft", "energy_above_hull_meV_per_atom": 10, "band_gap_eV": 6.29, "magnetic_order": "none"}, "notes_on_the_results": {"notes": ["The valence bands are as high at the zone-boundary point k = (0, 0, 0.5), to within 0.01 eV.", "Spin–orbit coupling doesn't change the gap in r²SCAN on this structure, and so is taken not to change HSE06's.", "The remaining notes are on the crystal's structure and ground state.", "The crystal lies 10 meV per atom above another structure of this formula, a measured one (COD 9010367) in space group P3_121."], "on_the_method": {"known_error": "In our tests on 19 crystals other than halides to which it gave over 6 eV, HSE06 missed the measured gap, mostly an edge of absorption, by 0.65 eV on average, and was usually too narrow."}}, "run_times": {"this_property": ["HSE06 single point with band energies (12 atoms, 32 k-points, bands at 1 k-point): 12 s on 16 vCPUs (AMD EPYC).", "r²SCAN+SOC single point with band energies (12 atoms, 48 k-points, with a search for the band edges over many further k-points): 25 s on 16 vCPUs (AMD EPYC).", "Together these used 9.9 vCPU-minutes.", "Of these, the runs added for a study of the band edges with spin–orbit coupling (methods run: r²SCAN+SOC) used 6.7 vCPU-minutes.", "A calculation may also rest on runs that weren't added for it."]}}